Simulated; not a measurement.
{"formula": "ScZrCoRh", "space_group": "F-43m", "property": "optical response and colour of a metal", "method": {"name": "r²SCAN", "program": "dft", "known_error": "In our tests on 21 metals, its reflectance near 633 nm missed the measured one by 4 percentage points in the median, but by 19 to 28 in copper, TiN and AuAl₂, and in an earlier test by 38 in VN."}, "notes": ["The spectrum is that of independent particles, without local fields or spin–orbit coupling. The free electrons' damping isn't calculated, but taken as 0.1 eV. The transitions between bands are smeared by 0.1 eV, and their lifetimes, which would smooth peaks and dips, are left out.", "A reflectance is a flat surface's at normal incidence, and the colour is that of its mirror reflection in daylight. They and ε are means over polarisations. The film is free-standing and has that mean ε, and the sunlight is AM1.5G. The sphere is far smaller than the wavelength, and a value for a range is a mean over photon energy.", "These are the figures of the magnetic order that is given, and can change much with that order. The plasma energy and colour can be far off if the moments are false.", "The lowest plasmon is taken as the first energy at which ε₁ rises through zero with an ε₂ under 2, or under 5 if that zero is sharp. The strongest peak of energy loss can lie far higher. Over 8 eV ε₁ often grazes zero, so the plasmon can be many eV wide, and another zero could have counted. Its energy hasn't been tested against measurement.", "The remaining notes are on the crystal's structure and ground state.", "r²SCAN puts the magnetic metals Cr, Fe and Co too low in energy beside many of their compounds, so one that has been made can seem unstable, most of all where that element is among its competing phases.", "r²SCAN can give a metal moments that are too large, or that the real one lacks, and can choose the wrong order."], "values": {"unscreened_plasma_energy_of_free_electrons_eV": 4.09, "lowest_plasmon_eV": 13.22, "interband_onset_eV": null, "reflectance_percent": {"450 nm": 42, "550 nm": 47, "633 nm": 53, "650 nm": 52}, "permittivity_at_633_nm": {"ε1": 2.6, "ε2": 21}, "interband_ε2": {"0.5 eV": 67, "0.75 eV": 28, "1 eV": 21, "1.25 eV": 18, "1.5 eV": 15, "2 eV": 20, "3 eV": 15, "5 eV": 13}, "colour_CIELAB": {"L*": 75, "a*": 2, "b*": 4, "C*": 5}, "sunlight_absorbed_by_an_opaque_piece_percent": 47, "daylight_through_a_10_nm_film_percent": 27, "absorption_of_a_small_sphere_in_water_um2_per_um3": {"400 to 700 nm": 14, "700 to 1350 nm": 6.8}, "mean_interband_ε2_from_800_to_2500_nm": 25}, "structure": {"cell": {"a": 6.448}, "sites": [["Sc", "4a", 0, 0, 0], ["Zr", "4b", 0.5, 0.5, 0.5], ["Co", "4c", 0.25, 0.25, 0.25], ["Rh", "4d", 0.75, 0.75, 0.75]], "relaxed_in": "r²SCAN", "starting_structure": "a calculated one from the Alexandria database"}, "ground_state": {"method": "r²SCAN", "program": "dft", "energy_above_hull_meV_per_atom": 57, "magnetic_order": "ferromagnetic"}, "notes_on_the_results": {"notes": ["The mean ε₁ first rises through zero at 1.33 eV, but with an ε₂ of 17 that is too damped to count as a plasmon. The lowest zero that is sharp, or has little loss, is the plasmon at 13.22 eV.", "Up to 8 eV, the mean ε₂ of the transitions between bands has local peaks of 22 at 1.9 eV and 17 at 4.2 eV. It is already over 1 at 0.3 eV, the lowest energy that is looked at, so no onset is given. A clear window, in which it stays under 1 just above the plasmon, is looked for only where the plasmon lies under 5 eV.", "Between 0.5 and 5 eV, a small sphere of it in water absorbs with its most prominent peak at 3.46 eV, where its cross-section for each volume is 23 μm² per μm³ and ε is 3.2 + 13i. By 5 eV that cross-section has risen further, to 42. The sphere's plasmon needs ε₁ near −3.5 and a small ε₂."]}, "run_times": {"this_property": ["r²SCAN single point with independent-particle optics (4 atoms, 3,456 k-points, 71 bands, k·p interpolation between the k-points, spin-polarised): 1.8 min on 4 vCPUs (Intel Xeon)."]}}